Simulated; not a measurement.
{"formula": "Bi14WO24", "space_group": "P1", "property": "orbital make-up of the electronic states", "method": {"name": "r²SCAN, with Löwdin's projections of the states", "program": "our DFT code", "known_error": "In our tests on 61 crystals, our DFT code and VASP agreed within 0.05 eV on a centre and 1 point on a share nine times in ten, but another choice of orbitals often changes a share by 10 to 60% of itself, and typically moves a centre by 0.1 eV, or by 0.3 for an early metal's d and 0.7 for a metal's p."}, "notes": ["Our DFT code projects the states on free atoms' orbitals, made orthogonal by Löwdin's method, and our own script averages over energy, so counts and shares are approximate.", "A shell's centre is the mean energy of the middle 80% of its filled states, over all its element's atoms, and its marks are the means around their 10% and 90% points. Its count includes its share of the bonds, so a formally empty shell has one too.", "What a shell has below the lowest energy that is counted, as in the 2s bands of N, O and F, is left out, so its count can be short.", "Energies are from the valence-band top, and states are counted down to −12 eV, or −17 for Bi 6s. A shell may have gaps between its marks, so its centre is a mean and needn't be a level. Weight in a distant band can pull a mark far out, and the centre too.", "The shares of the highest filled and the lowest empty state are means over any states that are degenerate with them. Those within 0.3 eV can differ, since a flatter band nearby can outweigh that state.", "The rest of the states lies in shells that aren't named, such as most elements' outer s, or in no orbital, as between the atoms. Most metals' empty p shells aren't projected on, so their neighbours' counts and shares take in part of that weight.", "These states are calculated without spin–orbit coupling, which would split Bi 6p and W 5d.", "The remaining notes are on the crystal's structure and ground state.", "With spin–orbit coupling a gap in r²SCAN is usually too narrow, so it needn't be nearer the real one than the gap without."], "caution": "The crystal's structure or ground state is in some doubt; see the notes after the results.", "values": {"filled_shells": {"Bi 6s": {"electrons_per_atom": 1.7, "centre_eV": -8.0, "lower_mark_eV": -9.9, "upper_mark_eV": -0.8}, "Bi 6p": {"electrons_per_atom": 1.4, "centre_eV": -3.21, "lower_mark_eV": -4.8, "upper_mark_eV": -0.8}, "W 5d": {"electrons_per_atom": 3.2, "centre_eV": -4.54, "lower_mark_eV": -5.0, "upper_mark_eV": -3.3}, "O 2p": {"electrons_per_atom": 5.0, "centre_eV": -2.37, "lower_mark_eV": -5.4, "upper_mark_eV": -0.6}}, "shares_within_0.3_eV_of_the_valence_band_top_percent": {"O 2p": 71, "Bi 6s": 15, "Bi 6p": 11, "the rest": 2}, "shares_within_0.3_eV_of_the_conduction_band_bottom_percent": {"Bi 6p": 60, "O 2p": 13, "Bi 6s": 4, "W 5d": 1, "the rest": 21}, "shares_of_the_highest_filled_state_percent": {"O 2p": 70, "Bi 6s": 16, "Bi 6p": 11, "W 5d": 1, "the rest": 2}, "shares_of_the_lowest_empty_state_percent": {"Bi 6p": 67, "O 2p": 10, "Bi 6s": 2, "the rest": 20}}, "structure": {"cell": {"a": 8.773, "b": 8.8, "c": 10.597, "alpha": 114.23, "beta": 114.21, "gamma": 89.84}, "sites": [["Bi", "1a", 0, 0, 0], ["Bi", "1a", 0.0245, 0.4951, 0.3381], ["Bi", "1a", 0.0817, 0.9403, 0.6553], ["Bi", "1a", 0.1195, 0.4359, 0.0056], ["Bi", "1a", 0.2098, 0.872, 0.3162], ["Bi", "1a", 0.2791, 0.3493, 0.6588], ["Bi", "1a", 0.3452, 0.7786, 0.0061], ["Bi", "1a", 0.4249, 0.2823, 0.3375], ["Bi", "1a", 0.4896, 0.7442, 0.6555], ["Bi", "1a", 0.6183, 0.6896, 0.3416], ["Bi", "1a", 0.6874, 0.1558, 0.6603], ["Bi", "1a", 0.7745, 0.6607, -0.0007], ["Bi", "1a", 0.8266, 0.0866, 0.3356], ["Bi", "1a", 0.9086, 0.5609, 0.6925], ["W", "1a", 0.54, 0.1918, 0.9698], ["O", "1a", 0.0141, 0.6211, 0.1609], ["O", "1a", 0.0412, 0.033, 0.4832], ["O", "1a", 0.0638, 0.403, 0.5131], ["O", "1a", 0.1016, 0.8205, 0.8466], ["O", "1a", 0.1576, 0.518, 0.846], ["O", "1a", 0.1776, 0.3402, 0.244], ["O", "1a", 0.2252, 0.7109, 0.4849], ["O", "1a", 0.2555, 0.9786, 0.1557], ["O", "1a", 0.3127, 0.6776, 0.1627], ["O", "1a", 0.3793, 0.222, 0.4908], ["O", "1a", 0.4244, 0.3452, 0.0391], ["O", "1a", 0.4349, 0.5921, 0.7539], ["O", "1a", 0.4428, 0.0998, 0.7641], ["O", "1a", 0.5566, 0.8886, 0.494], ["O", "1a", 0.5527, 0.5485, 0.5], ["O", "1a", 0.5371, 0.0273, 0.0267], ["O", "1a", 0.6703, 0.8464, 0.245], ["O", "1a", 0.7538, 0.2874, 0.0369], ["O", "1a", 0.7362, 0.2216, 0.5088], ["O", "1a", 0.7988, 0.7623, 0.8463], ["O", "1a", 0.8593, 0.4635, 0.8468], ["O", "1a", 0.8854, 0.7263, 0.5078], ["O", "1a", 0.9345, 0.0957, 0.7559], ["O", "1a", 0.9517, 0.9145, 0.154]], "relaxed_in": "r²SCAN", "starting_structure": "a calculated one from the Materials Project"}, "ground_state": {"method": "r²SCAN", "program": "our DFT code", "energy_above_hull_meV_per_atom": 5, "magnetic_order": "none"}, "notes_on_the_results": {"notes": ["The remaining notes are on the crystal's structure and ground state.", "The crystal's relaxation moved far from the starting structure.", "Learned potentials relaxed some other structures of this formula and put them higher, and DFT didn't calculate them, so one may still be lower.", "The ground state's band edges weren't searched for again with spin–orbit coupling, so its gap with that may be too wide.", "Without spin–orbit coupling, a wide gap in r²SCAN of an oxide of Bi is typically within about 10% of the measured edge of absorption."]}, "run_times": {"this_property": ["Our DFT code, r²SCAN single point with density of states (39 atoms, 48 k-points, 7×7×7 k-mesh for the density of states): 7.9 min on 16 vCPUs (AMD EPYC)."]}}